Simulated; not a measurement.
{"formula": "NiZn2", "space_group": "P4/mmm", "property": "optical response and colour of a metal", "method": {"name": "r²SCAN", "program": "dft", "known_error": "In our tests on 21 metals, its reflectance near 633 nm missed the measured one by 4 percentage points in the median, but by 19 to 28 in copper, TiN and AuAl₂, and in an earlier test by 38 in VN."}, "notes": ["The spectrum is that of independent particles, without local fields or spin–orbit coupling. The free electrons' damping isn't calculated, but taken as 0.1 eV. The transitions between bands are smeared by 0.1 eV, and their lifetimes, which would smooth peaks and dips, are left out.", "A reflectance is a flat surface's at normal incidence, and the colour is that of its mirror reflection in daylight. They and ε are means over polarisations. The film is free-standing and has that mean ε, and the sunlight is AM1.5G. The sphere is far smaller than the wavelength, and a value for a range is a mean over photon energy. The dip is the lowest clear local minimum from 390 to 750 nm, and its place is only rough.", "The lowest plasmon is taken as the first energy at which ε₁ rises through zero with an ε₂ under 2, or under 5 if that zero is sharp. The strongest peak of energy loss can lie far higher. Over 8 eV ε₁ often grazes zero, so the plasmon can be many eV wide, and another zero could have counted. Its energy hasn't been tested against measurement."], "values": {"unscreened_plasma_energy_of_free_electrons_eV": 6.78, "least_unscreened_plasma_energy_over_polarisations_eV": 5.49, "polarisation_of_plasmon_and_onset": "across c", "lowest_plasmon_eV": 13.14, "interband_onset_eV": null, "reflectance_percent": {"450 nm": 38, "550 nm": 53, "633 nm": 60, "650 nm": 61}, "permittivity_at_633_nm": {"ε1": -2.8, "ε2": 10}, "dip_in_reflectance": {"wavelength_nm": 440, "reflectance_percent": 38}, "interband_ε2": {"0.5 eV": 23, "0.75 eV": 5.0, "1 eV": 3.1, "1.25 eV": 4.6, "1.5 eV": 9.3, "2 eV": 9.3, "3 eV": 12, "5 eV": 5.5}, "plasmonic_quality_−ε1/ε2_at_633_nm": 0.27, "colour_CIELAB": {"L*": 79, "a*": -1, "b*": 15, "C*": 15}, "sunlight_absorbed_by_an_opaque_piece_percent": 36, "daylight_through_a_10_nm_film_percent": 38, "width_of_hyperbolic_range_eV": 0.0, "absorption_of_a_small_sphere_in_water_um2_per_um3": {"400 to 700 nm": 24, "700 to 1350 nm": 6.4}, "mean_interband_ε2_from_800_to_2500_nm": 6.5}, "structure": {"cell": {"a": 4.11, "c": 2.587}, "sites": [["Ni", "1a", 0, 0, 0], ["Zn", "2e", 0, 0.5, 0.5]], "relaxed_in": "r²SCAN", "starting_structure": "a calculated one, made by putting other elements into a structure from the Materials Project or the Crystallography Open Database and relaxing it with the learned potential PET-OMat"}, "ground_state": {"method": "r²SCAN", "program": "dft", "energy_above_hull_meV_per_atom": 37, "magnetic_order": "none"}, "notes_on_the_results": {"notes": ["The free electrons' plasma energy is 6.78 eV (7.3 across c and 5.5 along c). The plasmon is given for light polarised across c, where the crystal conducts best. That polarisation's ε₁ first rises through zero at 2.72 eV, but with an ε₂ of 5.3 that is too damped to count as a plasmon. The lowest zero that is sharp, or has little loss, is the plasmon at 13.14 eV.", "Up to 8 eV, the mean ε₂ of the transitions between bands has local peaks of 12 at 1.7 eV and 15 at 3.5 eV. For light polarised across c, the ε₂ of the transitions between bands is already over 1 at 0.3 eV, the lowest energy that is looked at, so no onset is given. A clear window, in which it stays under 1 just above the plasmon, is looked for only where the plasmon lies under 5 eV.", "At 633 nm, by axis, ε is −9.4 + 8.0i across c and 10 + 14i along c. Depending on the polarisation, it reflects 69% across c and 43% along c, a contrast of 26 points.", "Between 0.5 and 5 eV, a small sphere of it in water absorbs with its most prominent peak at 2.56 eV, where its cross-section for each volume is 36 μm² per μm³ and ε is −2.1 + 5.3i for the polarisation that absorbs most. By 5 eV that cross-section has risen further, to 86. The sphere's plasmon needs ε₁ near −3.5 and a small ε₂.", "From 1.13 eV to 2.71 eV, ε₁ is negative for one polarisation and positive for another, and that is the widest of several such stretches. But to count as hyperbolic it has to be larger in size than ε₂ in both, and no such range is 0.05 eV wide. Within that stretch it comes nearest at 2.17 eV, where ε is −5.8 + 6.5i across c and 14 + 16i along c."]}, "run_times": {"this_property": ["r²SCAN single point with independent-particle optics (3 atoms, 1,408 k-points, 704-point k-mesh for the optics, 42 bands, k·p interpolation between the k-points): 23 s on 4 vCPUs (Intel Xeon)."]}}